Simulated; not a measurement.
{"formula": "Zr3IrPd", "space_group": "Cmcm", "property": "plasma frequency and Fermi velocity", "method": {"name": "r²SCAN", "program": "The DFT code and BoltzTraP2 26.3.1", "known_error": "In our tests on 28 metals, its plasma frequencies missed the measured ones by 13% in the median and were mostly too high, most of all in the magnets Fe and FeSn, at 1.7 and 2.6 times the measured."}, "notes": ["BoltzTraP2 interpolated the bands from 3500 irreducible k-points. The sums over the Fermi surface are at 300 K, without spin–orbit coupling. The plasma frequency is Drude's, unscreened. All electrons are taken to have one mean free path λ, which isn't calculated. Correlations that make electrons heavier are left out."], "values": {"plasma_frequency_eV": 2.96, "rms_fermi_velocity_1e5_m_per_s": 2.58, "resistivity_times_mean_free_path_1e-16_ohm_m2": 16.6, "lowest_plasma_frequency_eV": 2.79, "highest_plasma_frequency_eV": 3.12, "resistivity_times_mean_free_path_along_best_axis_1e-16_ohm_m2": 14.9, "resistivity_times_mean_free_path_along_worst_axis_1e-16_ohm_m2": 17.7}, "structure": {"cell": {"a": 4.724, "b": 17.041, "c": 4.743}, "sites": [["Zr", "4c", 0, 0.0585, 0.25], ["Zr", "4c", 0, 0.2499, 0.25], ["Zr", "4c", 0, 0.4411, 0.25], ["Ir", "4c", 0, 0.8398, 0.25], ["Pd", "4c", 0, 0.6515, 0.25]], "relaxed_in": "r²SCAN", "starting_structure": "a calculated one from the Alexandria database"}, "ground_state": {"method": "r²SCAN", "program": "dft", "energy_above_hull_meV_per_atom": 69, "magnetic_order": "none"}, "notes_on_the_results": {"notes": ["The plasma frequency is 3.12 eV along c, 2.96 along b and 2.79 along a, with a root mean square of 2.96. On their own k-mesh, these sums have 0.96 states per eV and atom at the Fermi level.", "The resistivity times λ is 14.9 × 10⁻¹⁶ Ω m² along c, 17.3 along a and 17.7 along b, with a harmonic mean of 16.6."]}, "run_times": {"this_property": ["r²SCAN single point with band energies, 12 runs (10 atoms, 280 k-points): from 12 s (bands at 84 k-points) to 57 s (bands at 1,166 k-points) on 16 vCPUs, summing to 5.8 min.", "BoltzTraP2, band interpolation and Boltzmann transport, 4 runs (10 atoms, 6 bands): from 3 s (84 irreducible k-points) to 9 s (1,283 irreducible k-points) on 4 vCPUs (AMD EPYC), summing to 19 s.", "BoltzTraP2, band interpolation and Boltzmann transport (10 atoms, 6 bands, 3,500 irreducible k-points): 40 s on 32 vCPUs (Intel Xeon).", "Together these used 1.9 vCPU-hours."]}}